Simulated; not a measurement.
{"formula": "Y4PS3", "space_group": "Cmmm", "property": "electric field gradients and quadrupole couplings", "method": {"name": "r²SCAN", "program": "dft", "known_error": "In our tests on 74 crystals, 83 quadrupole couplings of various elements lay typically 10% from the measured ones, and within 25% four times in five, though small ones can be far off."}, "notes": ["The gradients are for atoms at rest. Vzz is the tensor's principal value of largest size. A coupling is the size of eQVzz/h, for the isotope's tabulated quadrupole moment Q (Stone, IAEA, INDC(NDS)-0833, 2021). A site's number counts its element's sites in the structure's order."], "caution": "Some of these results are doubtful; see the notes after them.", "structure": {"cell": {"a": 7.881, "b": 11.144, "c": 3.936}, "sites": [["Y", "4g", 0.2579, 0, 0], ["Y", "4j", 0, 0.2547, 0.5], ["P", "2c", 0.5, 0, 0.5], ["S", "2d", 0, 0, 0.5], ["S", "4e", 0.25, 0.25, 0]], "relaxed_in": "r²SCAN", "starting_structure": "a guess, made by putting other elements into another crystal's structure, and relaxing or resizing it with learned potentials"}, "values": {"sites": {"Y1": {"Vzz_1e21_V_per_m2": 3.06, "asymmetry": 0.2}, "Y2": {"Vzz_1e21_V_per_m2": -2.99, "asymmetry": 0.01}, "P": {"Vzz_1e21_V_per_m2": -0.39, "asymmetry": 0.19}, "S1": {"Vzz_1e21_V_per_m2": -0.63, "asymmetry": 0.26, "Vzz_axis": "along a", "isotope": "33S", "quadrupole_coupling_size_MHz": 1.06, "highest_NQR_line_MHz": 0.536}, "S2": {"Vzz_1e21_V_per_m2": -0.71, "asymmetry": 0.67, "Vzz_axis": "at 31° to its shortest bond (to Y)", "isotope": "33S", "quadrupole_coupling_size_MHz": 1.19, "highest_NQR_line_MHz": 0.639}}}, "ground_state": {"method": "r²SCAN", "program": "dft", "energy_above_hull_meV_per_atom": 1, "magnetic_order": "none"}, "notes_on_the_results": {"notes": ["By Löwdin's projections, S1's p orbital along the axis of Vzz holds 1.60 electrons, and the two across it 1.60 each on average; S2's p orbital along the axis of Vzz holds 1.58 electrons, and the two across it 1.58 each on average. These counts move charge from anions to cations, so they compare only between sites with like neighbours, and to about 0.03 electron. In our tests an imbalance of under 0.2 electron followed the gradient poorly.", "At Y1, Y2 and P, a coarser mesh of k-points may change the gradient by up to a quarter, or by 0.04 × 10²¹ V/m² where it is small."]}, "run_times": {"this_property": ["r²SCAN single point with electric field gradients, 2 runs (8 atoms): 7 s (2,448 k-points) and 16 s (1,024 k-points) on 16 vCPUs.", "r²SCAN single point (8 atoms, 540 k-points): 36 s on 4 vCPUs (Intel Xeon).", "Together these used 8.5 vCPU-minutes."]}}